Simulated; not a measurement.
{"formula": "Li2MnScSe4", "space_group": "P2/m", "property": "band gap", "method": {"name": "HSE06, without phonons or spin–orbit coupling", "program": "dft", "known_error": "In our tests HSE06 and r²SCAN disagreed on which magnets are half-metals, as on Co₂MnSi and Co₂FeSi, and we have no test of one spin's gap against measurement."}, "notes": ["HSE06 exaggerates a metal's splitting of the spins, and can make a half-metal of one that really has no such gap, or no moments.", "The calculation keeps the crystal's symmetry, so it could miss a gap that needs orbitals or charges to order, or atoms to pair.", "The remaining notes are on the crystal's structure and ground state.", "Without a U, r²SCAN can turn an insulating sulfide or selenide with moments into a metal, as r²SCAN did GaV₄S₈ in our tests, though most such metals had no gap in HSE06 either.", "r²SCAN can give a metal moments that are too large, or that the real one lacks, and can choose the wrong order."], "structure": {"cell": {"a": 6.535, "b": 3.809, "c": 6.723, "beta": 108.69}, "sites": [["Li", "1a", 0, 0, 0], ["Li", "1e", 0.5, 0.5, 0], ["Mn", "1f", 0, 0.5, 0.5], ["Sc", "1g", 0.5, 0, 0.5], ["Se", "2m", 0.2396, 0, 0.7376], ["Se", "2n", 0.2438, 0.5, 0.2629]], "relaxed_in": "r²SCAN", "starting_structure": "a calculated one from the Alexandria database"}, "values": {"band_gap_eV": 0.0, "gap_of_one_spin_eV": 2.2}, "ground_state": {"method": "r²SCAN", "program": "dft", "energy_above_hull_meV_per_atom": 22, "band_gap_eV": 0.0, "magnetic_order": "ferromagnetic"}, "notes_on_the_results": {"notes": ["It is a half-metal in HSE06: the minority spin has a gap of 2.20 eV, with the Fermi level about 0.3 eV above the gap's lower edge.", "In r²SCAN it is a half-metal too."]}, "run_times": {"this_property": ["HSE06 single point with band energies, 2 runs (8 atoms, 96 k-points, bands at 11 k-points, spin-polarised): 58 to 85 s each on 16 vCPUs (Intel Xeon).", "PBEsol+U single point, 2 runs (8 atoms, 16 k-points, spin-polarised): 6 to 9 s each on 4 vCPUs (Intel Xeon).", "PBEsol+U search for the lowest filling of the orbitals (8 atoms, 16 k-points, spin-polarised, light settings): 8 s on 4 vCPUs (Intel Xeon).", "Together these used 40 vCPU-minutes."]}}